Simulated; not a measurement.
{"molecule": "Nb(OH)2", "what": "The cross section and rate for the ionisation of dihydroxoniobium by electrons, with its polarisability, in the gas", "formula": "H2NbO2", "ligands": {"OH": "hydroxo"}, "about": "Each species is calculated as one molecule in vacuum, in its lowest form found. Molecules are chosen to fill series, and some have never been made.", "series": ["The ions of M(OH)2, in the gas", "The ions of NbX2, in the gas", "The ions of Nb(OH)ₙ, in the gas"], "method": {"structure": "The lowest form found of the neutral, a quartet, from starts that the learned potential OrbMol-v2 proposed. It was relaxed in ωB97X-D3(BJ), in PySCF.", "cross_section": "The binary-encounter-Bethe (BEB) model of Kim and Rudd (Phys. Rev. A 50, 3954), a formula with no fitted constant, on the binding and kinetic energies of Hartree–Fock orbitals from PySCF 2.15.1. Those are in def2-TZVP. The level with the largest share (100%) of the orbital that ωB97X-D3(BJ)'s ion lacks is moved to ωB97M-V's vertical ionisation energy, as is any that lies above that, and the others keep Hartree–Fock's energies, which are often too deep. The rates depend strongly on those levels, so they're rougher than the peak. It's the total over all the ions that a collision gives, but leaves out excitation followed by autoionisation. Orbitals of like energies are listed together. Atoms beyond Ne have that basis uncontracted, and SBKJC core potentials, after Huo and Kim (Chem. Phys. Lett. 319, 576). Ionisation from those cores is left out.", "on_G₀W₀'s_levels": "The same sum, on ωB97X-D3(BJ)'s orbitals in that basis, with their binding energies from PySCF's G₀W₀ (density-fitted, by analytic continuation), and with no level moved. Each estimates a band of the photoelectron spectrum, without spin–orbit coupling, though beyond about 20 eV a real band often breaks up into satellites. Levels that DFT puts deeper than 40 eV only keep DFT's energies, and are marked so. A level's make-up is Löwdin's, in the free atoms' orbitals. Each spin has levels of its own, which only roughly stand for the ion's multiplets.", "dipole_and_polarisability": "ωB97M-V without its VV10 term, in PySCF, with all electrons in x2c-TZVPPall and diffuse functions. The polarisability is the electronic part alone, from the dipole in small static fields."}, "checks_against_measurements": ["On 1 measured peak cross section of a transition metal's compound, BEB on Hartree–Fock's levels is off by 0.30 Å² (2.0%), but that is too few to judge. BEB on G₀W₀'s levels is off by 9.7%.", "The rates, and the cross sections away from the peak, aren't checked.", "On 23 measured first photoelectron bands of transition metals' compounds (mostly closed shells), G₀W₀ is off by a mean of 0.25 eV (2.6%) and at most 0.7 eV, which passes the limit of 5% that was set beforehand. Their deeper levels aren't checked.", "On 16 measured polarisabilities (of hydrides, halides, three metallocenes and OsO4), ωB97M-V is off by a mean of 0.31 Å³ (3.6%), which passes the limit of 6% that was set beforehand, as do its trends. It had no case like this one, so this counts as unchecked."], "vertical_ionisation_energy_eV": {"ωB97M-V": 6.97, "PBE0-D3(BJ)": 7.18, "r²SCAN-D4": 7.39, "B2GP-PLYP-D3(BJ)": 7.11, "CCSD(T)": 7.22}, "Hartree–Fock_orbitals_[binding_eV,kinetic_eV,electrons]": [[7.5, 22.9, 1, "moved to the ionisation energy"], [9.2, 45.6, 2], [12.8, 56.3, 2], [13.3, 59.0, 2], [13.6, 53.0, 2], [13.9, 56.1, 2], [17.0, 60.6, 2], [19.4, 52.3, 2], [34.1, 75.4, 2], [35.2, 73.8, 2], [42.5, 46.6, 2], [45.3, 45.1, 1], [47.3, 44.9, 3], [73.1, 31.1, 1], [76.1, 30.6, 1], [558.7, 794.4, 4]], "BEB_cross_section_Å²": {"8 eV": 0.2, "10 eV": 0.676, "12 eV": 1.25, "15 eV": 2.25, "20 eV": 4.01, "30 eV": 6.38, "50 eV": 8.25, "70 eV": 8.77, "100 eV": 8.66, "200 eV": 7.12, "500 eV": 4.32, "1000 eV": 2.66}, "its_peak": {"eV": 78, "Å²": 8.8}, "BEB_rate_coefficient_for_Maxwellian_electrons_m³_per_s": {"kT = 2 eV": {"value": 7.6e-16, "with_the_methods'_highest_and_lowest_ionisation_energies": [6.1e-16, 7.6e-16]}, "kT = 3 eV": {"value": 3.8e-15, "with_the_methods'_highest_and_lowest_ionisation_energies": [3.3e-15, 3.8e-15]}, "kT = 5 eV": {"value": 1.7e-14, "with_the_methods'_highest_and_lowest_ionisation_energies": [1.6e-14, 1.7e-14]}, "kT = 10 eV": {"value": 7.1e-14, "with_the_methods'_highest_and_lowest_ionisation_energies": [6.8e-14, 7.1e-14]}}, "on_G₀W₀'s_levels": {"G₀W₀_levels_[binding_eV,kinetic_eV,electrons,make-up]": [[7.2, 22.8, 1, "56% Nb 5s, 38% Nb 4d"], [7.5, 44.9, 2, "98% Nb 4d"], [11.7, 59.1, 4, "99% O 2p"], [12.4, 54.9, 4, "82% O 2p"], [15.7, 63.1, 2, "73% O 2p"], [17.9, 53.7, 2, "68% O 2p"], [29.5, 76.2, 2, "75% O 2s"], [30.2, 74.6, 2, "72% O 2s"], [38.8, 46.1, 2, "100% Nb 4p"], [41.3, 45.0, 3, "97% Nb 4p", "DFT's"], [42.0, 44.8, 1, "92% Nb 4p", "DFT's"], [65.1, 31.1, 1, "98% Nb 4s", "DFT's"], [66.6, 31.0, 1, "98% Nb 4s", "DFT's"], [522.6, 793.8, 4, "100% O 1s", "DFT's"]], "BEB_cross_section_Å²": {"8 eV": 0.26, "10 eV": 1.05, "12 eV": 1.78, "15 eV": 3.25, "20 eV": 5.36, "30 eV": 7.94, "50 eV": 9.99, "70 eV": 10.5, "100 eV": 10.2, "200 eV": 8.26, "500 eV": 4.96, "1000 eV": 3.03}, "its_peak": {"eV": 74, "Å²": 10.5}, "BEB_rate_coefficient_for_Maxwellian_electrons_m³_per_s": {"kT = 2 eV": 1.1e-15, "kT = 3 eV": 5.4e-15, "kT = 5 eV": 2.4e-14, "kT = 10 eV": 9.1e-14}, "agreement": "Its first level, at 7.16 eV, is 3% above ωB97M-V's vertical ionisation energy. Its peak is 19% above that on Hartree–Fock's levels, and its rate at kT = 3 eV is 42% above theirs."}, "in_ωB97M-V": {"dipole_moment_D": 0.07, "mean_polarisability_Å³": 9.72}, "atoms_in_ωB97X-D3(BJ)_Å": "Nb 0.000 0.000 0.000; O -1.267 -1.187 -0.763; H -1.904 -1.792 -1.130; O 1.266 1.168 0.792; H 1.904 1.743 1.205", "run_times": ["ωB97X-D3(BJ) relaxations of a neutral species, with its vibrations, and its single points in four functionals and with spin–orbit coupling, and its ions at that structure, its Hartree–Fock orbitals and its dipole in small fields, in PySCF (5 atoms): 389 s on 4 vCPUs (AMD EPYC).", "ωB97X-D3(BJ) single points of a neutral and its cation, with the neutral's Hartree–Fock orbitals and G0W0 levels, in PySCF (5 atoms): 24 s on 4 vCPUs (AMD EPYC)."]}